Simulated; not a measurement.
{"material": "amorphous SiO₂/largely crystalline HfO₂ with an oxide layer of 50% Be and 50% Nb, at 10.9×10¹⁴ cations/cm²", "family": "thinner and thicker dipole layers between amorphous silica and largely crystalline hafnia", "design": {"dopant": "Nb", "codopant": "Be", "share": 50, "cations": 12}, "added_cations_1e14_per_cm2": {"Be": 5.44, "Nb": 5.44}, "method": "Learned potentials made this structure. NEP89 quenched the two films, and PET-MAD relaxed them, and then, with every mass set to 25 u, melted the middle of the stack at 5000 K, held it at 3200 K for 4.5 ps, cooled it to 1400 K in 9 ps and then to 100 K, and relaxed it. r²SCAN at 500 eV (PAW, Γ point, dipole correction) then relaxed it for up to 12 steps, towards 0.12 eV/Å. Atoms tagged 0 stayed where the potentials put them, and those tagged 2 moved as one body. The undoped stacks' and crystalline oxides' values were calculated beforehand in the DFT code, with the same PAW files. A threshold shift is the vacuum step of a blank, which is the same stack with a layer of HfO₂, less this stack's. The blank's layer has as many cations as this one. What HSE06 adds to the blank is taken from a blank with eight. No cell was tested for whether bonds still join the silica to the hafnia.", "check_against_measurements": "At this dose the method failed its check. With La, Al and Y, mean shifts from the blank were 0.37 V off, where predicting no shift gives 0.29, though the three came out in the measured order. From the stack with no layer, which wasn't the check's zero, they were 0.20 V off. The measured values were interpolated or scaled from other doses, and the other elements and quantities are unchecked at this one. No measured shift was compared for Be. No measured shift was compared for Nb.", "limits": "There is no silicon channel, gate metal or fixed charge, and the layer was put at the interface by hand. The potentials have no explicit long-range electrostatics. PET-MAD's energies favour large dipoles more than r²SCAN's do, so it probably exaggerates differences between layers. The slab's free faces can set its gap. The melt's height is fixed by an assumed volume for each oxide, which the added thickness mostly repeats.", "note": "This is one small glass. Its step scatters from glass to glass by 0.6 to 1.2 V, depending on the layer, so only the mean of many is a prediction. A state's shares are as the DFT code divides it among the atoms, and another division would give other shares.", "zero_of_the_shifts": "The blank only adds HfO₂ to HfO₂, which should shift nothing, yet its vacuum step lies 0.41 ± 0.05 V from that of the stack with no layer, for an unknown cause. So the zero of these shifts is unsure by about that much, and those from the blank were mostly more negative than the measured ones. This layer's mean shift is negative from the blank and positive from the stack with no layer, so the calculation doesn't show which way it moves a threshold.", "threshold_shift_of_all_cells_V": {"mean": -0.128, "standard_error": 0.07, "cells": 126, "mean_from_the_stack_with_no_layer": 0.292}, "r2SCAN": {"vacuum_step_hafnia_less_silica_eV": -2.755, "slab_gap_eV": 2.755, "highest_filled_state_shares": {"O": 0.94, "Si": 0.03, "Hf": 0.0, "Be": 0.03, "Nb": 0.0}, "lowest_empty_state_shares": {"O": 0.36, "Si": 0.0, "Hf": 0.37, "Be": 0.0, "Nb": 0.27}, "threshold_shift_V": 1.041, "largest_force_left_eV_per_angstrom": 0.086, "dopants": {"Be": {"effective_coordination_number": 3.0, "oxygen_bond_angstrom": 1.556, "share_of_its_oxygens_on_Si": 0.41, "share_of_its_oxygens_on_Hf": 0.35}, "Nb": {"effective_coordination_number": 4.38, "oxygen_bond_angstrom": 1.9, "share_of_its_oxygens_on_Si": 0.26, "share_of_its_oxygens_on_Hf": 0.59}}, "Si_O_Si_bridges": 41, "oxygens_on_one_Si": 14, "O_O_bonds": 0}, "structure_from_the_learned_potentials": {"cell_angstrom": [10.5, 10.5, 30.0], "elements": "O Si Si O O Si Si O O Si O O O O O O Si Si O O O O O Si O O O O O Si O O Si Si Si O O O O O Si O Si O O Si O Si O O O O O O Si Si Si O Si O Si O O O O O Si Si Si O O O O O O O Hf O O Hf Hf O Hf O Hf O O Hf O O O Hf O O Hf O Hf O O Hf O O O O Hf O O O Hf Hf O O O Hf O Hf O Hf O O O Hf O Hf O Hf O O O Hf O O Hf O O Hf O Hf O O O Hf O O Be O O Nb O O O O O O Nb O O Nb O O Nb O Nb Nb Be O O O Be O Be O O Be O O Be", "tags": "011101101001001000001100111100000101100011010011010001100011010011011000122121121211212112122221111211222212211222212111211221121211122122112122111111111111111111111111111111111", "positions_angstrom": [[3.617, 1.126, 7.521], [0.018, 0.625, 11.732], [6.486, 1.468, 10.967], [7.792, 0.873, 10.227], [2.63, 7.328, 5.694], [5.56, 5.988, 12.6], [2.563, 2.072, 11.595], [6.095, 4.151, 5.931], [6.66, 7.09, 13.088], [1.507, 3.139, 6.317], [9.418, 0.23, 6.148], [2.08, 8.455, 10.095], [2.141, 4.634, 6.078], [0.182, 6.115, 6.14], [6.106, 2.88, 10.282], [10.441, 2.784, 5.984], [6.279, 2.517, 6.121], [1.749, 6.162, 6.47], [7.219, 9.412, 6.999], [8.988, 1.961, 8.071], [5.362, 0.374, 10.941], [9.498, 1.12, 12.841], [2.459, 2.173, 5.42], [8.832, 9.543, 7.1], [6.771, 1.911, 12.513], [4.719, 8.412, 11.346], [8.31, 6.624, 11.064], [1.838, 8.268, 12.718], [9.32, 8.074, 6.704], [2.61, 7.685, 8.79], [4.846, 8.746, 6.461], [6.202, 2.205, 7.72], [6.778, 5.261, 6.921], [8.232, 6.943, 12.646], [9.443, 6.507, 7.076], [10.304, 1.324, 10.274], [2.547, 2.176, 15.194], [1.699, 2.822, 7.912], [9.465, 6.393, 8.707], [7.808, 2.2, 5.669], [1.037, 8.331, 11.305], [5.462, 6.078, 10.985], [3.26, 8.761, 6.237], [0.314, 6.941, 11.027], [5.09, 1.649, 5.404], [9.194, 1.832, 6.446], [2.914, 1.694, 10.056], [1.967, 8.901, 14.171], [9.324, 9.931, 8.599], [10.029, 4.57, 10.792], [3.969, 6.852, 9.103], [2.619, 8.9, 7.715], [6.53, 4.688, 8.421], [10.481, 9.534, 11.406], [6.58, 3.088, 13.58], [3.077, 2.262, 8.548], [6.088, 8.315, 7.367], [6.265, 6.781, 6.877], [9.658, 6.046, 10.306], [1.537, 0.953, 12.188], [3.602, 1.123, 5.89], [1.962, 3.535, 11.719], [8.343, 5.433, 6.577], [1.749, 6.509, 8.078], [8.664, 8.493, 13.048], [8.89, 5.86, 13.581], [5.746, 3.326, 8.798], [9.097, 0.904, 9.29], [5.099, 7.466, 10.126], [5.972, 8.356, 9.0], [3.092, 10.142, 5.387], [4.138, 3.494, 8.648], [8.05, 0.88, 19.663], [0.278, 7.878, 22.589], [0.327, 9.629, 24.544], [3.243, 5.9, 17.434], [1.693, 9.628, 23.069], [1.378, 10.46, 17.042], [4.518, 9.628, 20.067], [6.942, 2.621, 23.088], [7.992, 9.352, 18.97], [5.53, 0.876, 22.599], [7.596, 4.345, 20.329], [9.452, 9.921, 17.525], [9.534, 4.372, 24.18], [5.858, 9.925, 13.395], [8.386, 9.625, 24.61], [0.583, 4.257, 20.441], [4.276, 1.627, 19.683], [8.053, 4.371, 22.801], [0.482, 7.324, 18.311], [6.942, 6.122, 23.087], [3.128, 9.626, 24.604], [8.388, 6.125, 24.609], [1.693, 2.627, 23.067], [6.743, 2.247, 17.032], [5.446, 7.802, 20.56], [2.7, 8.611, 18.445], [0.817, 0.969, 19.366], [6.945, 9.623, 23.083], [1.784, 9.663, 20.84], [5.574, 5.428, 16.016], [5.572, 2.621, 24.56], [5.526, 4.37, 22.601], [1.692, 6.128, 23.069], [2.808, 7.878, 22.785], [8.358, 0.392, 14.981], [8.056, 7.873, 22.796], [9.532, 7.874, 24.179], [2.641, 0.924, 20.473], [6.924, 6.142, 20.933], [5.528, 7.867, 22.601], [8.386, 2.621, 24.613], [9.534, 0.874, 24.178], [5.572, 6.119, 24.56], [1.052, 3.652, 15.103], [0.276, 4.376, 22.588], [5.988, 0.815, 20.296], [9.675, 9.45, 20.096], [6.084, 8.016, 18.599], [0.329, 2.627, 24.545], [2.352, 6.605, 19.132], [6.693, 2.677, 20.965], [4.275, 4.375, 24.182], [5.571, 9.623, 24.55], [0.794, 9.409, 18.798], [1.351, 6.04, 20.877], [2.81, 0.875, 22.783], [1.713, 2.64, 21.017], [4.275, 7.874, 24.182], [0.231, 4.888, 16.492], [4.786, 7.858, 16.435], [9.752, 1.033, 20.648], [2.806, 4.38, 22.786], [0.328, 6.125, 24.546], [4.502, 9.306, 17.786], [0.281, 0.881, 22.588], [4.276, 0.874, 24.18], [9.385, 3.029, 20.686], [3.787, 1.845, 12.731], [8.059, 0.874, 22.793], [6.717, 7.0, 16.876], [3.129, 2.626, 24.596], [3.129, 6.128, 24.601], [0.55, 4.077, 11.824], [8.14, 5.534, 16.637], [6.926, 9.444, 20.871], [3.939, 1.266, 14.52], [0.102, 3.978, 13.441], [0.504, 9.502, 14.663], [5.499, 2.61, 14.743], [2.358, 7.695, 15.199], [8.149, 3.204, 14.139], [3.979, 6.636, 20.199], [10.39, 0.158, 16.01], [6.263, 10.478, 18.274], [3.089, 10.064, 14.29], [3.673, 6.353, 15.424], [2.666, 4.829, 15.141], [1.821, 4.495, 18.857], [9.659, 5.955, 17.639], [10.31, 1.96, 15.442], [7.467, 9.452, 14.125], [5.777, 3.796, 17.078], [9.103, 4.398, 13.66], [6.107, 4.499, 12.973], [6.499, 4.543, 18.653], [8.42, 7.521, 18.057], [2.972, 4.424, 17.83], [9.398, 5.027, 19.272], [5.214, 9.717, 11.858], [4.334, 6.324, 13.648], [4.058, 3.388, 17.472], [8.974, 1.73, 14.137], [4.727, 0.366, 16.371], [7.302, 8.407, 15.65], [5.999, 0.93, 17.064]]}, "structure_after_r2SCAN": {"cell_angstrom": [10.5, 10.5, 30.0], "elements": "O Si Si O O Si Si O O Si O O O O O O Si Si O O O O O Si O O O O O Si O O Si Si Si O O O O O Si O Si O O Si O Si O O O O O O Si Si Si O Si O Si O O O O O Si Si Si O O O O O O O Hf O O Hf Hf O Hf O Hf O O Hf O O O Hf O O Hf O Hf O O Hf O O O O Hf O O O Hf Hf O O O Hf O Hf O Hf O O O Hf O Hf O Hf O O O Hf O O Hf O O Hf O Hf O O O Hf O O Be O O Nb O O O O O O Nb O O Nb O O Nb O Nb Nb Be O O O Be O Be O O Be O O Be", "tags": "011101101001001000001100111100000101100011010011010001100011010011011000122121121211212112122221111211222212211222212111211221121211122122112122111111111111111111111111111111111", "positions_angstrom": [[3.617, 1.126, 7.521], [0.057, 0.559, 11.699], [6.505, 1.423, 10.912], [7.852, 0.882, 10.231], [2.63, 7.328, 5.694], [5.616, 5.888, 12.446], [2.619, 1.998, 11.604], [6.095, 4.151, 5.931], [6.681, 6.959, 13.048], [1.507, 3.139, 6.317], [9.418, 0.23, 6.148], [2.079, 8.467, 10.074], [2.141, 4.634, 6.078], [0.182, 6.115, 6.14], [6.099, 2.85, 10.279], [10.441, 2.784, 5.984], [6.279, 2.517, 6.121], [1.749, 6.162, 6.47], [7.219, 9.412, 6.999], [8.988, 1.961, 8.071], [5.411, 0.3, 10.846], [9.514, 1.034, 12.798], [2.459, 2.173, 5.42], [8.832, 9.543, 7.1], [6.803, 1.805, 12.479], [4.753, 8.339, 11.353], [8.35, 6.454, 11.066], [1.906, 8.094, 12.631], [9.32, 8.074, 6.704], [2.61, 7.685, 8.79], [4.846, 8.746, 6.461], [6.202, 2.205, 7.72], [6.778, 5.261, 6.921], [8.256, 6.889, 12.611], [9.443, 6.507, 7.076], [10.373, 1.27, 10.249], [2.65, 1.966, 15.039], [1.699, 2.822, 7.912], [9.465, 6.393, 8.707], [7.808, 2.2, 5.669], [1.051, 8.257, 11.268], [5.559, 6.031, 10.848], [3.26, 8.761, 6.237], [0.324, 6.875, 10.995], [5.09, 1.649, 5.404], [9.194, 1.832, 6.446], [2.909, 1.686, 10.052], [2.004, 8.718, 14.08], [9.324, 9.931, 8.599], [10.151, 4.478, 10.638], [3.969, 6.852, 9.103], [2.619, 8.9, 7.715], [6.53, 4.688, 8.421], [10.518, 9.467, 11.42], [6.628, 3.028, 13.487], [3.077, 2.262, 8.548], [6.088, 8.315, 7.367], [6.265, 6.781, 6.877], [9.702, 5.959, 10.255], [1.568, 0.897, 12.192], [3.602, 1.123, 5.89], [2.026, 3.455, 11.884], [8.343, 5.433, 6.577], [1.749, 6.509, 8.078], [8.616, 8.481, 12.892], [8.959, 5.906, 13.633], [5.746, 3.326, 8.798], [9.135, 0.902, 9.274], [5.123, 7.444, 10.088], [5.972, 8.356, 9.0], [3.092, 10.142, 5.387], [4.138, 3.494, 8.648], [8.189, 0.638, 19.318], [0.432, 7.635, 22.234], [0.481, 9.386, 24.188], [3.429, 5.7, 17.186], [1.846, 9.384, 22.714], [1.514, 10.321, 16.774], [4.688, 9.349, 19.725], [7.095, 2.377, 22.732], [8.15, 9.095, 18.654], [5.684, 0.632, 22.244], [7.706, 4.114, 19.919], [9.598, 9.717, 17.249], [9.687, 4.128, 23.824], [5.82, 9.933, 13.347], [8.539, 9.382, 24.254], [0.708, 4.014, 20.083], [4.424, 1.336, 19.325], [8.207, 4.127, 22.445], [0.612, 7.11, 18.025], [7.095, 5.878, 22.732], [3.282, 9.382, 24.248], [8.541, 5.882, 24.254], [1.846, 2.383, 22.711], [6.878, 2.036, 16.908], [5.602, 7.517, 20.21], [2.832, 8.393, 18.127], [0.935, 0.747, 19.072], [7.098, 9.379, 22.727], [1.938, 9.428, 20.496], [5.688, 5.254, 15.71], [5.725, 2.378, 24.204], [5.68, 4.127, 22.246], [1.845, 5.884, 22.713], [2.961, 7.635, 22.43], [8.372, 0.393, 14.922], [8.21, 7.629, 22.44], [9.685, 7.63, 23.824], [2.773, 0.703, 20.127], [7.068, 5.903, 20.582], [5.681, 7.623, 22.245], [8.54, 2.377, 24.257], [9.687, 0.631, 23.822], [5.726, 5.876, 24.204], [1.194, 3.48, 14.76], [0.43, 4.133, 22.232], [6.151, 0.573, 19.958], [9.817, 9.214, 19.792], [6.217, 7.724, 18.26], [0.482, 2.384, 24.189], [2.483, 6.388, 18.832], [6.838, 2.435, 20.608], [4.428, 4.132, 23.826], [5.725, 9.38, 24.195], [0.934, 9.182, 18.484], [1.48, 5.787, 20.547], [2.964, 0.632, 22.428], [1.89, 2.431, 20.669], [4.429, 7.631, 23.826], [0.367, 4.676, 16.166], [4.907, 7.674, 16.111], [9.859, 0.794, 20.33], [2.96, 4.136, 22.43], [0.481, 5.882, 24.19], [4.649, 9.079, 17.514], [0.435, 0.637, 22.232], [4.43, 0.63, 23.824], [9.526, 2.778, 20.336], [3.897, 1.697, 12.638], [8.212, 0.63, 22.437], [6.861, 6.804, 16.505], [3.283, 2.383, 24.24], [3.283, 5.885, 24.245], [0.581, 4.003, 11.742], [8.282, 5.326, 16.308], [7.078, 9.2, 20.543], [4.042, 1.037, 14.399], [0.034, 3.936, 13.27], [0.526, 9.339, 14.481], [5.578, 2.569, 14.687], [2.38, 7.511, 15.104], [8.172, 3.188, 14.078], [4.095, 6.4, 19.918], [10.501, 0.063, 15.799], [6.434, 10.19, 17.97], [3.126, 9.882, 14.196], [3.763, 6.198, 15.198], [2.801, 4.631, 14.946], [1.928, 4.277, 18.504], [9.796, 5.741, 17.301], [10.396, 1.886, 15.249], [7.501, 9.508, 13.983], [5.855, 3.555, 16.717], [9.116, 4.42, 13.671], [6.147, 4.396, 12.811], [6.634, 4.371, 18.276], [8.57, 7.313, 17.688], [3.094, 4.218, 17.502], [9.518, 4.803, 18.93], [5.228, 9.675, 11.79], [4.323, 6.19, 13.406], [4.169, 3.161, 17.212], [9.034, 1.72, 14.083], [4.883, 0.199, 16.152], [7.381, 8.393, 15.451], [6.186, 0.711, 16.835]]}, "run_times": ["melt and quench of 2 cells with the learned potential PET-MAD, 64 runs (177 atoms): 2,100 to 5,420 s each on 4 vCPUs (AMD EPYC, Intel Xeon).", "r²SCAN relaxation, 127 runs (177 atoms): 115 to 738 s each on 16 vCPUs (AMD EPYC, Intel Xeon).", "HSE06 single point, 4 runs (177 atoms): 435 to 541 s each on 16 vCPUs (AMD EPYC)."]}